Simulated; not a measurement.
{"material": "5 layers of BN, stacked as Ab Ca Ab Ba Ab", "series": ["5 layers of BN: the stacking changes"], "method": "Plane-wave PAW DFT in VASP, with static nuclei and a dipole correction, for a free-standing stack. It's relaxed in r²SCAN+rVV10 at 550 eV and 15×15 k-points, and again in each of rev-vdW-DF2, optB86b-vdW and LDA, on that method's own lattice. The lattice is the lone layer's. HSE06-D3(BJ) gives single points on the r²SCAN+rVV10 structures, at 450 eV and 12×12 k-points. Levels are generalised Kohn–Sham ones, on the mesh and the lines of symmetry, or for HSE06 on its mesh and at the main method's edges and valleys. Spin–orbit coupling is left out unless it's named, and starts with spin were tried in r²SCAN+rVV10. Each layer's type of structure is assumed, and it may never have been made in that form. The stacking is chosen, and keeps its threefold symmetry. It needn't be the lowest. The FFT grids are set by hand, so that compared runs share them, and VASP warns wherever one is under its accurate size.", "definitions": "A stacking's letters are its planes' sites from the bottom, with capitals for the anions and a space between layers. Two layers are parallel if the sites run the same way from the first plane of each to its second. The binding energy is against the layers alone on the same lattice, per area of one interface, and a spacing is between the facing planes of atoms. The potential's step is the electrostatic potential in the vacuum above less that below, and so is positive where the dipole points up. An electron's vacuum level is that much higher below than above. The polarisation is the dipole per area, which is ε₀ times the step. The moved electrons are those that cross the middle of a gap as the layers are put together.", "known_errors": ["Against measurements, r²SCAN+rVV10's mean absolute error, as a share of their mean, is 16% for the steps of BN's and four dichalcogenides' parallel stacks of 2 to 6 layers (chiefly Wang et al., arXiv:2108.07659, and Cao et al., arXiv:2407.20303; 14 values, mostly too low; 18% in changes between like cases, with 13 of 16 the right way; mark met); 0.3% for hexagonal layers' lattice constants, against their bulk crystals' (11 values, mostly too high; 2.2% in changes between like cases, with 53 of 53 the right way; mark met); 1.6% for the distances between layers' middles, against their bulk crystals' (13 values, mostly too high; 3.4% in changes between like cases, with 67 of 67 the right way; mark met). The marks are our own, and were set beforehand.", "r²SCAN+rVV10's steps are 10% off measured ones in bilayers and 20% in thicker stacks, for BN and dichalcogenides. It puts MoS₂'s above those of WS₂, MoSe₂ and WSe₂, where the one study of all four puts it lowest.", "The LDA has no long-range dispersion. Its binding energies in an early sample of bilayers differ from r²SCAN+rVV10's by 34% (144 cases, mostly below, and 50% at worst).", "Band edges and gaps weren't checked against measurements. These methods' gaps, HSE06's included, are usually under a free layer's quasiparticle gap."], "layers": [{"layer": "BN", "structure": "a flat honeycomb", "r²SCAN+rVV10": {"own_lattice_constant_A": 2.498, "strain_percent": 0.0, "size_of_its_own_step_V": 0.0}}], "each_layer_against_the_one_below": ["parallel", "parallel", "antiparallel", "antiparallel"], "lattice_constant_A": {"r²SCAN+rVV10": 2.498, "rev-vdW-DF2": 2.509, "optB86b-vdW": 2.51, "LDA": 2.489}, "binding_energy_meV_per_A2": {"r²SCAN+rVV10": 21.44, "LDA": 10.16}, "spacings_from_the_bottom_A": {"r²SCAN+rVV10": [3.275, 3.262, 3.273, 3.285], "rev-vdW-DF2": [3.269, 3.259, 3.275, 3.284], "optB86b-vdW": [3.255, 3.248, 3.263, 3.27], "LDA": [3.223, 3.229, 3.253, 3.246]}, "potential's_step_mV": {"r²SCAN+rVV10": 4.6, "rev-vdW-DF2": 5.0, "optB86b-vdW": 4.2, "LDA": -1.2, "HSE06-D3(BJ)": 4.5}, "methods_agree_on_its_sign": "too small to tell in some", "polarisation_pC_per_m": {"r²SCAN+rVV10": 0.041, "rev-vdW-DF2": 0.044, "optB86b-vdW": 0.037, "LDA": -0.011, "HSE06-D3(BJ)": 0.04}, "rise_of_the_mean_potential_at_the_atoms_from_each_layer_to_the_next_mV": {"r²SCAN+rVV10": [-90.4, 121.8, 1.9, -26.1], "rev-vdW-DF2": [-103.1, 136.0, 2.9, -28.4], "rev-vdW-DF2 with spin–orbit coupling": [-103.1, 136.0, 2.9, -28.4], "optB86b-vdW": [-112.6, 139.7, 3.7, -23.8], "LDA": [-126.9, 140.7, 4.3, -16.8], "HSE06": [-88.0, 114.0, 2.5, -21.9]}, "electrons_moved_up_across_each_gap_1e12_per_cm2": {"r²SCAN+rVV10": [2.99, -3.28, 0.01, 0.17]}, "gap_eV": {"r²SCAN+rVV10": 4.785, "rev-vdW-DF2": 4.149, "rev-vdW-DF2 with spin–orbit coupling": 4.149, "optB86b-vdW": 4.161, "LDA": 4.014, "HSE06": 5.52}, "valence_and_conduction_edges_against_the_vacuum_above_eV": {"r²SCAN+rVV10": [-6.015, -1.23], "rev-vdW-DF2": [-5.947, -1.798], "rev-vdW-DF2 with spin–orbit coupling": [-5.947, -1.798], "optB86b-vdW": [-5.911, -1.751], "LDA": [-6.034, -2.02], "HSE06": [-6.55, -1.03]}, "their_places": {"r²SCAN+rVV10": ["0.95 of the way from Γ to K, with 14%, 78%, 7%, 1% and 0% on the layers from the bottom", "M, with 3%, 13%, 34%, 40% and 11% on the layers from the bottom"], "rev-vdW-DF2 with spin–orbit coupling": ["0.98 of the way from Γ to K, with 5%, 93%, 2%, 0% and 0% on the layers from the bottom", "M, with 2%, 11%, 32%, 42% and 13% on the layers from the bottom"], "HSE06": ["0.95 of the way from Γ to K, with 16%, 76%, 8%, 1% and 0% on the layers from the bottom", "M, with 2%, 13%, 32%, 40% and 12% on the layers from the bottom"]}, "r²SCAN+rVV10_structure": {"cell_A": [[2.1632, -1.2489, 0.0], [2.1632, 1.2489, 0.0], [0.0, 0.0, 27.0]], "fractional_positions": {"N": "0.0000 0.0000 0.2576; 0.6667 0.6667 0.3789; 0.0000 0.0000 0.4998; 0.3333 0.3333 0.6210; 0.0000 0.0000 0.7427", "B": "0.3333 0.3333 0.2577; 0.0000 0.0000 0.3790; 0.3333 0.3333 0.4998; 0.0000 0.0000 0.6210; 0.3333 0.3333 0.7426"}}, "run_times": ["r²SCAN+rVV10 relaxation in VASP, 3 runs (2 atoms): 38 to 86 s each on 8 vCPUs (AMD EPYC).", "r²SCAN+rVV10 relaxation in VASP (10 atoms): 502 s on 16 vCPUs (AMD EPYC).", "r²SCAN+rVV10 single point and bands in VASP (10 atoms): 139 s on 32 vCPUs (AMD EPYC).", "rev-vdW-DF2 relaxation in VASP, 3 runs (2 to 10 atoms): 40 to 844 s each on 8 vCPUs (AMD EPYC).", "rev-vdW-DF2 single point and bands in VASP (10 atoms): 290 s on 16 vCPUs (AMD EPYC).", "rev-vdW-DF2 single point and bands with spin–orbit coupling in VASP (10 atoms): 346 s on 32 vCPUs (Intel Xeon).", "optB86b-vdW relaxation in VASP, 3 runs (2 to 10 atoms): 53 to 899 s each on 8 vCPUs (AMD EPYC, Intel Xeon).", "optB86b-vdW single point and bands in VASP (10 atoms): 179 s on 16 vCPUs (AMD EPYC).", "LDA relaxation in VASP, 3 runs (2 to 10 atoms): 17 to 432 s each on 8 vCPUs (AMD EPYC).", "LDA single point and bands in VASP (10 atoms): 109 s on 16 vCPUs (AMD EPYC).", "r²SCAN+rVV10 single points with spin in VASP (10 atoms): 1,062 s on 16 vCPUs (Intel Xeon).", "r²SCAN+rVV10 single points of the layers, together and alone, in VASP (10 atoms): 375 s on 16 vCPUs (AMD EPYC).", "HSE06-D3(BJ) single point in VASP (10 atoms): 745 s on 32 vCPUs (AMD EPYC)."]}